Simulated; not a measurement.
{"formula": "YF3", "space_group": "P6_3/m", "property": "lattice thermal conductivity", "of": {"temperature_K": 600}, "method": {"name": "the phonons' Boltzmann equation with three-phonon, four-phonon and isotope scattering, and wave-like tunnelling between branches, on forces from r²SCAN", "program": "The DFT code, phono3py 4.13 and FourPhonon 1.3, with our own scripts for the force constants", "known_error": "In our test of r²SCAN near 300 K on 7 crystals with such strongly damped phonons, it was typically a factor of 1.4 from the measured value, and mostly too low."}, "notes": ["The conductivity is a mean over directions, for the perfect lattice as it is at 0 K, whether or not that survives to this temperature.", "The force constants were fitted to the forces in 108 randomly displaced supercells, with Born charges found by perturbation theory with r²SCAN.", "The strongest bonds set the cubic forces' share, which says little of a loosely held atom.", "The carriers' medians are weighted by the heat that each mode carries, and that of the free path needn't be the product of the other two. These medians follow whichever modes still carry the heat, so more scattering can raise them.", "Branches are counted from the lowest at each wavevector.", "The phonons' mesh has 1,377 wavevectors, and a listed mode's share of the heat is that of all its equivalent wavevectors together. The modes nearest Γ also stand for the longer waves that the mesh misses, so their shares, and those of the lowest frequencies, depend on the mesh.", "Tunnelling between branches is in the conductivity, and is left out of the shares of the heat and of the medians.", "Wavevectors q are in the reciprocal axes of the conventional cell.", "The remaining notes are on the crystal's structure and ground state.", "The gap of a halide in r²SCAN is typically 25 to 35% too narrow, by our tests."], "caution": "Some of these results are doubtful; see the notes after them.", "structure": {"cell": {"a": 5.872, "c": 3.576}, "sites": [["Y", "2c", "1/3", "2/3", 0.25], ["F", "6h", 0.4053, 0.0855, 0.25]], "relaxed_in": "r²SCAN", "starting_structure": "a calculated one from the Open Quantum Materials Database"}, "values": {"conductivity_W_per_m_K": 3.6, "conductivity_by_axis_W_per_m_K": {"a": 2.9, "b": 2.9, "c": 4.9}, "isotopically_pure_conductivity_W_per_m_K": 3.6, "conductivity_in_100_nm_grains_W_per_m_K": 3.0, "conductivity_by_axis_within_one_100_nm_grain_W_per_m_K": {"a": 2.3, "b": 2.3, "c": 4.2}, "frequency_below_which_heat_is_carried_in_100_nm_grains_cm-1": {"50%": 88, "90%": 239}, "percent_of_heat_by_the_lowest_three_branches_in_100_nm_grains": 79, "lattice_thermal_diffusivity_mm2_per_s": 1.2, "isochoric_heat_capacity_MJ_per_m3_K": 2.97, "heat_carriers": {"median_free_path_nm": 9.3, "median_speed_km_per_s": 3.0, "median_lifetime_ps": 2.9, "percent_of_heat_capacity_that_carries_half_the_heat": 1.6}, "frequency_below_which_heat_is_carried_cm-1": {"50%": 71, "90%": 200}, "percent_of_heat_by_frequency_cm-1": {"0 to 50": 33, "50 to 100": 32, "100 to 150": 18, "150 to 200": 8, "200 to 250": 2, "250 to 300": 3, "over 300": 5}, "percent_of_heat_by_branch": {"1": 27, "2": 24, "3": 32, "4": 4, "5": 3, "6": 1, "7 to 24": 10}, "modes_that_carry_the_most_heat": [{"branch": 3, "at": "q = (1/9, 0, 0)", "equivalent_wavevectors": 6, "frequency_cm-1": 34, "speed_km_per_s": 4.7, "lifetime_ps": 30, "percent_of_heat": 6.9}, {"branch": 3, "at": "q = (1/9, 0, 1/17)", "equivalent_wavevectors": 12, "frequency_cm-1": 51, "speed_km_per_s": 5.7, "lifetime_ps": 6.7, "percent_of_heat": 3.7}, {"branch": 2, "at": "q = (1/9, 0, 1/17)", "equivalent_wavevectors": 12, "frequency_cm-1": 27, "speed_km_per_s": 3.0, "lifetime_ps": 21, "percent_of_heat": 3.3}, {"branch": 1, "at": "q = (1/9, 0, 1/17)", "equivalent_wavevectors": 12, "frequency_cm-1": 24, "speed_km_per_s": 3.0, "lifetime_ps": 19, "percent_of_heat": 2.8}, {"branch": 1, "at": "q = (1/9, 0, 0)", "equivalent_wavevectors": 6, "frequency_cm-1": 16, "speed_km_per_s": 2.1, "lifetime_ps": 56, "percent_of_heat": 2.6}, {"branch": 2, "at": "q = (1/9, 0, 0)", "equivalent_wavevectors": 6, "frequency_cm-1": 25, "speed_km_per_s": 3.4, "lifetime_ps": 16, "percent_of_heat": 1.9}, {"branch": 3, "at": "q = (0, 0, 1/17)", "equivalent_wavevectors": 2, "frequency_cm-1": 35, "speed_km_per_s": 6.3, "lifetime_ps": 17, "percent_of_heat": 1.9}, {"branch": 3, "at": "q = (1/9, 0, 2/17)", "equivalent_wavevectors": 12, "frequency_cm-1": 79, "speed_km_per_s": 5.8, "lifetime_ps": 3.0, "percent_of_heat": 1.3}], "heat_capacity_weighted_anharmonic_linewidth_percent_of_frequency": 4.6, "cubic_forces_at_classical_thermal_displacements_percent_of_harmonic": 22, "four_phonon_percent_of_heat_carrying_phonons_scattering": 8, "tunnelling_percent_of_conductivity": 12}, "ground_state": {"method": "r²SCAN", "program": "dft", "energy_above_hull_meV_per_atom": 18, "magnetic_order": "none"}, "notes_on_the_results": {"notes": ["The conductivity would be 8% higher without four-phonon scattering, and 1% higher in the relaxation-time approximation.", "Our own correction for the longest sound waves, which phono3py's mesh samples poorly, gives 9% of the conductivity.", "The grains' walls are taken to scatter every phonon. The conductivity in grains includes 0.45 W/(m K) of tunnelling, which was calculated again with the walls' scattering added to the modes' widths. The values by axis within one grain include tunnelling.", "Tunnelling isn't calculated again for the mean values without four-phonon scattering and with one isotope of each element, but is held at 0.44 W/(m K).", "By the fitted force constants, the lowest optical mode at Γ is 156 cm⁻¹, moving the atoms mostly along c, with 96% of its kinetic energy on Y; and the lowest mode of the waves that double the cell, at M, is 47 cm⁻¹, moving the atoms mostly perpendicular to c, with 65% of its kinetic energy on Y and 35% on F. A mode can be low because its atoms are heavy, so these shares needn't show which atom is held most loosely.", "At 600 K its phonons are strongly damped. Heat then also shifts their frequencies, which is left out, and can change the value by a third or more.", "A separate calculation of its harmonic spectrum, by frozen waves, found no imaginary mode at its own wavevectors.", "The remaining notes are on the crystal's structure and ground state.", "The crystal lies 18 meV per atom above another structure of this formula, a measured one (COD 4124705) in space group Pnma."]}, "run_times": {"this_property": ["Drawing of randomly displaced supercells: 1 s on 4 vCPUs (AMD EPYC).", "r²SCAN single point, 112 runs: from 10 s (24 atoms, 12 k-points) to 29 s (40 atoms, 12 k-points) on 4 vCPUs (AMD EPYC), summing to 32 min.", "r²SCAN DFPT permittivity and Born charges with their ground state (8 atoms, 112 k-points, further k-points of its own for the field's response): 10 s on 4 vCPUs (AMD EPYC).", "phono3py and FourPhonon, phonon Boltzmann transport with three-phonon scattering and randomly sampled four-phonon processes, after a fit of force constants to given forces (8 atoms, 1,377 three-phonon q-points): 4.8 min on 16 vCPUs (Intel Xeon).", "Together these used 3.4 vCPU-hours."]}}